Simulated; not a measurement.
{"property": "binding energies and charge levels of a defect pair", "host": "wurtzite AlN", "formula": "AlN", "space_group": "P6_3mc", "defect": "Ge on a site of Al next to Ge on a site of Al", "symbol": "Ge_Al–Ge_Al", "method": "The defects' values and the gaps are calculated by DFT, and not measured. The main ones are the hybrid HSE06's, with PBE0's and r²SCAN's beside them where those were obtained. The program is the DFT code, a plane-wave PAW code, at 420 eV, with one mean-value k-point in each supercell. In every functional the cell is held at r²SCAN's lattice, and the host's sites and the distances between them are r²SCAN's. At each charge r²SCAN relaxed many starts in the small cell (sites, bonds made or broken, spins and random moves), and the best of those in the main cell. HSE06 then relaxed the best few at the charges that might be stable, with further starts where a carrier might settle on one atom. PBE0, whose gap is wider, relaxed HSE06's lowest states again. Charged cells have Kumagai and Oba's correction (Phys. Rev. B 89, 195205), by our own code, with the static permittivity. Band edges are the perfect crystal's in the same functional, a hybrid's from a coarse mesh plus r²SCAN's change to a fine one, and they aren't shifted to the measured gap. As a check of the size, r²SCAN's lowest structures were relaxed again in the large cell. There is no spin–orbit coupling, dispersion term or vibrational energy. Each run's spin is collinear and fixed. Open shells with no net spin were tried only on dangling bonds in a covalent crystal, or where some moments had turned over by themselves. Holes on separate anions were mostly tried only with parallel spins, so their net spin is undecided.", "known_error": "Against 60 measured levels of pairs, most of them in Si and none a deep one in an oxide, this method's HSE06 missed by 0.09 eV on average and by at most 0.42, so close levels or spins may be in the wrong order, and 14 of the 60 came out metastable or at or beyond a band's edge. Against 18 measured binding energies HSE06 missed by 0.21 eV on average and by at most 0.74, nearly always binding too strongly. Other functionals' values weren't checked against measurements. Levels in wide-gap oxides and nitrides are probably less sure, since they move with the share of exact exchange. The large cell moved about 95% of r²SCAN's levels and bindings by 0.09 eV or less, though it tends to move a layered host's further. Searching 61 defects again, with three times the random moves, found a lower state in HSE06 for 5 of them, by 0.2 to 0.5 eV, and at 7 of 183 stable charges.", "definitions": "The two parts are nearest neighbours of their kinds of site, and an interstitial lies beside its partner or on an atom beside it. A binding energy is the separate parts' energy less the pair's, so it's positive where they attract. At a fixed charge the parts share it in the cheapest way that their counted states allow, which may leave a hole (h⁺) or an electron (e⁻) to the crystal. At a given Fermi level each has its own stable charge, and electrons come and go at that level. A neutral defect is the lowest of its neutral state and its charged ones with their carriers given to the crystal, at the band's edge or self-trapped. Each charge has the lowest sites, shape and spin that were found for it, so a level may join states on unlike sites. Levels are thermodynamic. Stable charges, structures and unlabelled values are HSE06's. A level at or just beyond an edge is of a localised state, and may lie inside the real gap, above all where HSE06's is too narrow. Another functional's values are for the same charges, from its own valence band, and may lie outside its own gap. They're left out where no such state was obtained in it, or its lowest isn't counted. A state isn't counted if a carrier has over 30% of its weight spread on the far half of the atoms, so shallow, hydrogen-like levels are missing, and such a donor or acceptor shows as charged across the gap. Nor is one in which the host breaks down at an extreme charge, by joining its anions with more holes than the parts bring or by further atoms leaving their sites, though most that have a milder charge's shape do count, as do most pairs with v_O at +2. Such states weren't searched in full. A state's energy is its cell's less the perfect cell's, with its electrons exchanged at the valence band's top and no reservoir for its atoms. Its nearest atoms are in Å from its middle. An atom's moment is the spin in its share of the cell, which can be a neighbour's dangling bond's. A small v is a vacancy.", "notes_with_values_in_HSE06_unless_they_name_another_method": ["Some of these results are doubtful; see the notes after them."], "band_gap_eV": {"HSE06": 5.6, "PBE0": 6.32, "r2SCAN": 4.88}, "binding_energies": {"at_fixed_charge": [{"reaction": "Ge_Al(+1) + Ge_Al(+1) → Ge_Al–Ge_Al(+2)", "binding_eV": {"HSE06": -0.57, "PBE0": -0.57, "r2SCAN": -0.57, "r2SCAN_in_the_large_cell": -0.56}}, {"reaction": "Ge_Al(-1) + Ge_Al(+1) → Ge_Al–Ge_Al(0)", "binding_eV": {"HSE06": 0.71, "PBE0": 0.71, "r2SCAN": 0.7, "r2SCAN_in_the_large_cell": 0.69}}, {"reaction": "Ge_Al(-1) + Ge_Al(-1) → Ge_Al–Ge_Al(-2)", "binding_eV": {"HSE06": 0.09, "PBE0": 0.08, "r2SCAN": 0.07, "r2SCAN_in_the_large_cell": 0.08}}], "by_fermi_level_in_HSE06": [{"fermi_level": "the valence band's top", "reaction": "Ge_Al(+1) + Ge_Al(+1) → Ge_Al–Ge_Al(+2)", "binding_eV": {"HSE06": -0.57}}, {"fermi_level": "mid-gap", "reaction": "Ge_Al(+1) + Ge_Al(+1) → Ge_Al–Ge_Al(+2)", "binding_eV": {"HSE06": -0.57}}, {"fermi_level": "the conduction band's bottom", "reaction": "Ge_Al(-1) + Ge_Al(-1) → Ge_Al–Ge_Al(-2)", "binding_eV": {"HSE06": 0.09}}], "between_neutral_defects_in_HSE06": {"binding_eV": {"HSE06": 1.65}, "with_their_carriers_in_the_crystal": []}, "further_apart_in_r2SCAN": {"charge": 2, "about": "Some pairings beyond nearest neighbours, on the nearest pair's kinds of site, each relaxed once at its spin, with no search. A negative energy means that it's bound more strongly.", "pairings": [{"sites_apart_Å": 4.37, "energy_above_the_nearest_pair_eV": {"r2SCAN": -0.2}}, {"sites_apart_Å": 4.37, "energy_above_the_nearest_pair_eV": {"r2SCAN": -0.19}}, {"sites_apart_Å": 4.37, "energy_above_the_nearest_pair_eV": {"r2SCAN": -0.17}}]}}, "stable_charges_in_HSE06": [2, 0, -2], "charge_transition_levels": [{"transition": "(+2/0)", "above_valence_band_eV": {"HSE06": 4.13, "PBE0": 4.51, "r2SCAN": 3.52, "r2SCAN_in_the_large_cell": 3.53}, "below_conduction_band_in_HSE06_eV": 1.47}, {"transition": "(0/-2)", "above_valence_band_eV": {"HSE06": 5.08, "PBE0": 5.46, "r2SCAN": 4.47, "r2SCAN_in_the_large_cell": 4.46}, "below_conduction_band_in_HSE06_eV": 0.52}], "levels_of_metastable_charges_between": [{"transition": "(+2/+1)", "above_valence_band_eV": {"HSE06": 4.58, "r2SCAN": 3.89}, "below_conduction_band_in_HSE06_eV": 1.02}, {"transition": "(+1/0)", "above_valence_band_eV": {"HSE06": 3.68, "r2SCAN": 3.15}, "below_conduction_band_in_HSE06_eV": 1.92}, {"transition": "(0/-1)", "above_valence_band_eV": {"HSE06": 5.4, "r2SCAN": 4.7}, "below_conduction_band_in_HSE06_eV": 0.2}, {"transition": "(-1/-2)", "above_valence_band_eV": {"HSE06": 4.76, "r2SCAN": 4.24}, "below_conduction_band_in_HSE06_eV": 0.84}], "parts_alone": {"Ge_Al": {"stable_charges_in_HSE06": [1, -1], "charge_transition_levels": [{"transition": "(+1/-1)", "above_valence_band_eV": {"HSE06": 4.77, "PBE0": 5.15, "r2SCAN": 4.16, "r2SCAN_in_the_large_cell": 4.16}, "below_conduction_band_in_HSE06_eV": 0.83}], "levels_of_metastable_charges_between": [{"transition": "(+1/0)", "above_valence_band_eV": {"HSE06": 5.24, "PBE0": 5.63, "r2SCAN": 4.56, "r2SCAN_in_the_large_cell": 4.56}, "below_conduction_band_in_HSE06_eV": 0.36}, {"transition": "(0/-1)", "above_valence_band_eV": {"HSE06": 4.3, "PBE0": 4.67, "r2SCAN": 3.76, "r2SCAN_in_the_large_cell": 3.75}, "below_conduction_band_in_HSE06_eV": 1.3}]}}, "states": [{"method": "HSE06", "charge": 2, "stable_for_fermi_levels_eV": [0.0, 4.13], "net_spin_μB": 0, "structure": "One Ge lies on a 4-fold site of Al, with 4 N at 1.85 to 1.91 Å. One Ge lies on a 4-fold site of Al, with 4 N at 1.86 to 1.90 Å. Those two atoms are 3.12 Å apart.", "energy_eV": {"HSE06": -7515.167}, "of_which_Kumagai_Oba_correction_eV": 1.045, "nearest_atoms": ["Ge 0.79 -0.46 -1.27", "Ge -0.79 0.46 1.27", "N 0.79 -2.22 -1.82", "N 2.32 0.43 -1.82", "N -0.76 2.21 0.66", "N -2.30 -0.44 0.66", "N -0.75 0.43 -1.83", "N -0.76 0.44 3.13", "N 0.77 -0.44 0.64"]}, {"method": "HSE06", "charge": 1, "stable_for_fermi_levels_eV": null, "net_spin_μB": 1, "structure": "One Ge lies on a 4-fold site of Al, with 4 N at 1.82 to 1.89 Å. One Ge lies on a 4-fold site of Al, with 4 N at 1.94 to 2.21 Å. Those two atoms are 3.22 Å apart. Its largest moments, in μB, are 0.30 on Ge, 0.24 on N and 0.14 on N.", "energy_eV": {"HSE06": -7510.585}, "of_which_Kumagai_Oba_correction_eV": 0.321}, {"method": "HSE06", "charge": 0, "stable_for_fermi_levels_eV": [4.13, 5.08], "net_spin_μB": 0, "structure": "One Ge lies on a 4-fold site of Al, with 3 N at 1.99 to 2.00 Å. One Ge lies on a 4-fold site of Al, with 4 N at 1.80 to 1.88 Å. Those two atoms are 3.16 Å apart. Of the host's other atoms, these have drawn together: Al–N from 3.08 to 2.00 Å.", "energy_eV": {"HSE06": -7506.907}, "of_which_Kumagai_Oba_correction_eV": 0, "nearest_atoms": ["Ge 0.00 -0.92 -1.28", "Ge 0.00 0.92 1.28", "N -0.01 -0.87 1.47", "N -1.52 1.77 0.56", "N 1.51 1.77 0.56", "N 0.00 1.05 3.16", "N 1.59 -1.83 -2.06", "N -1.59 -1.82 -2.05", "N 0.00 0.93 -2.05"], "next_state_found": {"method": "HSE06", "higher_by_eV": {"HSE06": 0.24}, "net_spin_μB": 0, "structure": "One Ge lies on a 4-fold site of Al, with 4 N at 1.83 to 1.87 Å. One Ge lies on a 4-fold site of Al, with 3 N at 1.99 to 2.05 Å. Those two atoms are 3.22 Å apart. Of the host's other atoms, these have drawn together: N–Al from 3.08 to 1.99 Å."}}, {"method": "HSE06", "charge": -1, "stable_for_fermi_levels_eV": null, "net_spin_μB": 1, "structure": "One Ge lies on a 4-fold site of Al, with 3 N at 2.01 to 2.04 Å. One Ge lies on a 4-fold site of Al, with 4 N at 1.88 to 2.01 Å. Those two atoms are 2.81 Å apart. Of the host's other atoms, these have drawn together: Al–N from 3.08 to 1.92 Å. Its largest moments, in μB, are 0.28 on Ge, 0.12 on N, 0.11 on N, 0.11 on N and 0.10 on Ge.", "energy_eV": {"HSE06": -7501.512}, "of_which_Kumagai_Oba_correction_eV": 0.069}, {"method": "HSE06", "charge": -2, "stable_for_fermi_levels_eV": [5.08, 5.6], "net_spin_μB": 0, "structure": "One N lies between the sites, with 1 Ge at 1.88 Å and 3 Al at 1.88 to 2.01 Å. One Ge lies on a 4-fold site of Al, with 3 N at 1.99 Å. One Ge lies 0.45 Å from a 4-fold site of Al, with 3 N at 1.88 to 2.02 Å. A 4-fold site of N is empty, 1.05 Å from the N, 1.80 Å from the Ge and 2.32 Å from the Ge. Of the host's other atoms, these have drawn together: N–Al from 3.08 to 1.95 Å.", "energy_eV": {"HSE06": -7496.75}, "of_which_Kumagai_Oba_correction_eV": 0.504, "nearest_atoms": ["N 0.27 -0.15 1.00", "Ge 0.56 -0.33 -1.81", "Ge -1.35 0.78 0.83", "Al 0.45 -2.00 0.70", "Al 1.97 0.61 0.71", "N 2.11 0.62 -2.62", "N 0.51 -2.14 -2.63", "N -1.02 0.59 -2.59", "N -1.00 2.50 -0.15", "Al 0.52 -0.30 2.99", "N -2.67 -0.38 -0.16", "N -1.03 0.60 3.36", "N 0.53 -2.20 2.59", "N 2.18 0.64 2.60"], "next_state_found": {"method": "HSE06", "higher_by_eV": {"HSE06": 0.19}, "net_spin_μB": 0, "structure": "One N lies between the sites, with 2 Al at 1.76 to 1.86 Å and 1 Ge at 1.85 Å. One Ge lies on a 4-fold site of Al, with 3 N at 1.85 to 2.06 Å. One Ge lies on a 4-fold site of Al, with 3 N at 1.98 to 2.03 Å. A 4-fold site of N is empty, 1.12 Å from the N, 1.73 Å from the Ge and 1.74 Å from the Ge. Of the host's other atoms, these have drawn together: N–Al from 3.08 to 2.01 Å."}}, {"method": "HSE06", "charge": -3, "stable_for_fermi_levels_eV": null, "net_spin_μB": 1, "structure": "One Ge lies on a 4-fold site of Al, with 3 N at 1.99 to 2.30 Å. One Ge lies 0.30 Å from a 4-fold site of Al, with 3 N at 2.00 to 2.32 Å. Those two atoms are 2.68 Å apart. Of the host's other atoms, these have drawn together: Al–N from 3.08 to 2.00 Å and Al–N from 3.08 to 1.99 Å. Its largest moments, in μB, are 0.23 on Ge, 0.22 on Ge, 0.11 on N and 0.11 on N.", "energy_eV": {"HSE06": -7490.547}, "of_which_Kumagai_Oba_correction_eV": 1.278}, {"method": "HSE06", "charge": -4, "stable_for_fermi_levels_eV": null, "net_spin_μB": 0, "structure": "One Ge lies 0.36 Å from a 4-fold site of Al, with 2 N at 2.00 to 2.04 Å and 1 Ge at 2.54 Å. One Ge lies 0.43 Å from a 4-fold site of Al, with 3 N at 2.02 to 2.59 Å and 1 Ge at 2.54 Å. Those two atoms are 2.54 Å apart. Of the host's other atoms, these have drawn together: N–Al from 3.08 to 2.00 Å and Al–N from 3.08 to 1.98 Å.", "energy_eV": {"HSE06": -7484.774}, "of_which_Kumagai_Oba_correction_eV": 2.37}], "search": {"charges_tried": [-4, -3, -2, -1, 0, 1, 2, 3, 4], "r2SCAN_relaxations_in_the_small_cell": 439, "r2SCAN_relaxations_in_the_main_cell": 61, "HSE06_relaxations": 22}, "host_crystal": {"lattice": "relaxed in r²SCAN", "primitive_cell_Å": ["3.1066 0.0000 0.0000", "-1.5533 2.6904 0.0000", "0.0000 0.0000 4.9785"], "atoms_Å": ["Al 0.0000 1.7936 0.0010", "Al 1.5533 0.8968 2.4902", "N 0.0000 1.7936 1.9008", "N 1.5533 0.8968 4.3900"], "static_permittivity_in_r2SCAN_xx_yy_zz": [7.7, 7.7, 9.1], "supercells": {"small": {"atoms": 72, "nearest_image_Å": 9.6}, "main": {"atoms": 160, "nearest_image_Å": 12.4, "matrix": [[-4, 0, 0], [1, -2, 2], [2, 5, 0]], "k_point": [0.188, 0.145, 0.25]}, "large": {"atoms": 320, "nearest_image_Å": 15.9}}}, "notes_on_the_results": {"notes_with_values_in_HSE06_unless_they_name_another_method": ["Ge_Al–Ge_Al(-2) has more of the host's atoms off their sites than at +2, so its further carriers may be held by the rearranged host as much as by the defect."]}, "run_times": ["search of many r²SCAN relaxations, four at a time, in the small cell, 11 runs (72 atoms): 465 to 855 s each on 16 vCPUs (AMD EPYC).", "r²SCAN relaxation, in the main cell, 65 runs: 26 to 174 s each on 8 vCPUs (AMD EPYC, Intel Xeon).", "HSE06 band edges, in the primitive cell (4 atoms): 8 s on 32 vCPUs (AMD EPYC).", "r²SCAN band edges, in the primitive cell, 2 runs (4 atoms): 6 to 10 s each on 32 vCPUs (AMD EPYC).", "HSE06 relaxation, in the main cell, 23 runs: 5 to 12 s each on one H100.", "r²SCAN relaxation, in the large cell: 29 s on 32 vCPUs (AMD EPYC).", "r²SCAN relaxation, in the large cell, 3 runs: 4 to 5 s each on one H100.", "PBE0 relaxation, in the main cell, 4 runs: 4 to 5 s each on one H100.", "PBE0 band edges, in the primitive cell (4 atoms): 9 s on 32 vCPUs (AMD EPYC)."]}